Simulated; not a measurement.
{"formula": "Sr2Al2GeO7", "space_group": "P2_1", "property": "Seebeck coefficient against doping and temperature", "of": {"carriers": "holes"}, "method": {"name": "Boltzmann equation at a constant relaxation time, on HSE06's bands with spin–orbit coupling, as our own script fitted them to its levels and r²SCAN's", "program": "The DFT code and BoltzTraP2 26.3.1", "known_error": "In our only tests with gaps over 1 eV in r²SCAN, on three oxides and TiCoSb, whose gaps reach 2.2 eV, it fell short of all 14 measured coefficients, typically by a third."}, "notes": ["BoltzTraP2 interpolated the bands from 122 k-points that symmetry leaves distinct, and misses further points near the edges by about 2 meV.", "Each mass is that of one parabolic band with as many holes and the same conductivity or Seebeck coefficient.", "The values without an axis are for grains of all orientations side by side. In so low a symmetry the axes are the conductivity's principal ones, which are found anew at each doping and temperature.", "While one sign of carrier conducts, the coefficient depends on how the relaxation time changes with energy, and not on its length. The second set of values has scattering in proportion to the density of states, which in doped crystals missed measurements by more, nearly always falling short, and sometimes had the wrong sign.", "Doping only moves the Fermi level in the static crystal's bands, which is crude at 10²¹ per cm³. Phonon drag and polarons are left out, and whether the crystal can be so doped or so heated isn't calculated.", "The remaining notes are on the crystal's structure and ground state.", "The gap in r²SCAN is typically 20 to 30% too narrow, by our tests."], "caution": "Some of these results are doubtful; see the notes after them.", "values": {"net_doping_per_cm3": [1e+18, 1e+19, 1e+20, 1e+21], "seebeck_coefficient_microvolt_per_K": {"300 K": [716, 518, 322, 139], "600 K": [782, 584, 386, 188], "900 K": [813, 615, 417, 218]}, "seebeck_coefficient_with_scattering_by_density_of_states_microvolt_per_K": {"300 K": [644, 446, 252, 83], "600 K": [741, 543, 346, 156], "900 K": [792, 594, 396, 202]}, "seebeck_coefficient_by_axis_microvolt_per_K": {"best conducting": {"300 K": [716, 518, 322, 143], "600 K": [784, 586, 388, 190], "900 K": [810, 612, 413, 213]}, "second": {"300 K": [721, 523, 326, 132], "600 K": [776, 577, 379, 180], "900 K": [814, 615, 417, 220]}, "third": {"300 K": [690, 492, 298, 144], "600 K": [799, 600, 403, 214], "900 K": [839, 640, 442, 246]}}, "conductivity_over_relaxation_time_1e18_per_ohm_m_s": {"300 K": [0.0044, 0.044, 0.43, 3.7], "600 K": [0.0028, 0.028, 0.27, 2.4], "900 K": [0.002, 0.02, 0.2, 1.8]}, "conductivity_over_relaxation_time_by_axis_1e18_per_ohm_m_s": {"best conducting": {"300 K": [0.0076, 0.076, 0.74, 6.3], "600 K": [0.0048, 0.048, 0.48, 4.3], "900 K": [0.0035, 0.035, 0.34, 3.2]}, "second": {"300 K": [0.0047, 0.047, 0.47, 4.1], "600 K": [0.0029, 0.029, 0.29, 2.5], "900 K": [0.002, 0.02, 0.2, 1.8]}, "third": {"300 K": [0.00092, 0.0092, 0.087, 0.62], "600 K": [0.00057, 0.0056, 0.056, 0.51], "900 K": [0.00045, 0.0045, 0.045, 0.42]}}, "fermi_level_below_the_valence_band_top_eV": {"300 K": [-0.15, -0.09, -0.03, 0.04], "600 K": [-0.37, -0.25, -0.13, 0.0], "900 K": [-0.61, -0.43, -0.25, -0.06]}, "conductivity_mass_in_electron_masses": {"300 K": [6.4, 6.4, 6.5, 7.7], "600 K": [10, 10, 10, 12], "900 K": [14, 14, 14, 16]}, "seebeck_mass_in_electron_masses": {"300 K": [5.6, 5.6, 5.6, 5.5], "600 K": [4.7, 4.7, 4.7, 4.3], "900 K": [4.0, 4.0, 4.0, 3.7]}, "highest_power_factor_over_relaxation_time_1e10_W_per_m_K2_s": {"300 K": 7.4, "600 K": 8.7, "900 K": 8.6}, "doping_at_that_power_factor_per_cm3": {"300 K": 7e+20, "600 K": 9e+20, "900 K": 1e+21}, "seebeck_coefficient_at_that_power_factor_microvolt_per_K": {"300 K": 171, "600 K": 195, "900 K": 218}, "gap_of_these_bands_eV": 5.37}, "structure": {"cell": {"a": 5.337, "b": 7.921, "c": 7.93, "beta": 90.72}, "sites": [["Sr", "2a", 0.0058, 0, 0.3988], ["Sr", "2a", 0.0176, 0.3219, 0.0749], ["Al", "2a", 0.4681, 0.5225, 0.8949], ["Al", "2a", 0.4991, 0.6673, 0.25], ["Ge", "2a", 0.4644, 0.8097, 0.6082], ["O", "2a", 0.2101, 0.0236, 0.111], ["O", "2a", 0.2135, 0.3069, 0.3924], ["O", "2a", 0.3114, 0.7452, 0.4184], ["O", "2a", 0.3182, 0.335, 0.8236], ["O", "2a", 0.3187, 0.0051, 0.6519], ["O", "2a", 0.3237, 0.5744, 0.0874], ["O", "2a", 0.3295, 0.6747, 0.7572]], "relaxed_in": "r²SCAN", "starting_structure": "a guess, made by putting other elements into another crystal's structure, and relaxing or resizing it with learned potentials"}, "ground_state": {"method": "r²SCAN", "program": "dft", "energy_above_hull_meV_per_atom": 0, "magnetic_order": "none"}, "notes_on_the_results": {"notes": ["The holes are so heavy that they may hop rather than move in bands, which the calculation assumes.", "The bands are r²SCAN's, corrected by a fit to HSE06's own levels at 36 k-points. Near the edges the fit misses a point that is left out of it by about 1 meV, on average.", "The bands have a gap of 5.37 eV, against a gap of 4.32 eV in r²SCAN with spin–orbit coupling.", "Within 0.3 eV of their top, the valence bands have maxima at the zone-boundary point k = (0.5, 0, 0) (one valley), at the zone-boundary point k = (0.5, 0, −0.5) (one valley, 0.05 eV lower) and at a point near k = (0.5, 0.23, −0.5) (2 valleys, 0.25 eV lower). Here k is in the reciprocal axes of the conventional cell. Valleys with a barrier of under 15 meV between them count as one.", "The highest power factor is sought among the dopings of 10¹⁷ to 10²¹ per cm³ that give the coefficient the carriers' own sign, and leave the Fermi level within 0.5 eV of the gap. At 900 K it is still rising at one of those limits."]}, "run_times": {"this_property": ["r²SCAN+SOC single point with band energies, 4 runs (24 atoms, 24 k-points): from 31 s (bands at 6 k-points) to 2.6 min (bands at 82 k-points) on 16 vCPUs (Intel Xeon), summing to 5.2 min.", "Gaussian-process model of a hybrid's correction to the bands, 3 runs: 1 to 2 s each on 4 vCPUs (AMD EPYC), summing to 4 s.", "HSE06+SOC single point with band energies, 3 runs (24 atoms, 12 k-points, light settings): from 2.8 min (bands at 9 k-points) to 5.5 min (bands at 12 k-points) on 32 vCPUs (Intel Xeon), summing to 11 min.", "BoltzTraP2, band interpolation and Boltzmann transport (24 atoms, 28 bands, 122 irreducible k-points): 8 s on 4 vCPUs (AMD EPYC).", "BoltzTraP2, band interpolation and search for valleys (24 atoms, 28 bands, 122 irreducible k-points): 2 s on 4 vCPUs (AMD EPYC).", "Together these used 7.4 vCPU-hours."]}}